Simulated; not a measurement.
{"property": "capture of carriers at a defect's level", "host": "wurtzite AlN", "formula": "AlN", "space_group": "P6_3mc", "defect": "Be on a site of Al next to Zn on a site of Al", "symbol": "Be_Al–Zn_Al", "level": "(0/-1)", "series": ["Capture at the levels of Be_Al–Zn_Al in wurtzite AlN", "Capture at the (0/-1) level of Be_Al in wurtzite AlN, alone and with a neighbouring defect", "Capture at the (0/-1) level of Zn_Al in wurtzite AlN, alone and with a neighbouring defect"], "method": "Every value is calculated by DFT, and not measured, in our plane-wave PAW DFT code. Each is under its method's name: the screened hybrid HSE06; DD-r²SCAN, which is r²SCAN with a share of 1/ε∞ = 0.236 of unscreened exact exchange; the middle-range hybrid HISS; or plain r²SCAN, whose gap is too narrow. The cell has 160 sites, on r²SCAN's lattice, with one mean-value k-point and smooth cutoffs centred on 480 eV (HSE06 and HISS) and 510 eV (DD-r²SCAN and r²SCAN). Each charge's start came from a search of many sites, shapes and spins in r²SCAN and HSE06, on an earlier build. HSE06 relaxed those starts. To find two states that a downhill path joins, one charge's structure is then given the other charge and relaxed. Each method relaxed both states at those spins, and followed each along the line through the minima, with closed shells kept unpolarised. Lower electronic states were searched for at both minima's structures, and not at the other points. The points take a looser SCF tolerance than the default, which moved a test's energy by under 0.2 meV. Where the carrier leaves its orbital on the defect, the difference of the two curves is extended as a straight line. Levels have Kumagai and Oba's correction (Phys. Rev. B 89, 195205), and count from that method's own band edges. The ions beyond the cell are added, as a second vibration that a point charge displaces, to the relaxation energies, Huang–Rhys factors, light, barriers and cross-sections. Cross-sections follow Alkauskas, Yan and Van de Walle (Phys. Rev. B 90, 075202), on each method's anharmonic curves. All take HSE06's electron–phonon coupling with the bands within 26 meV of the edge, uncorrected for the cell's charge, and a point charge's Sommerfeld factor at HSE06's harmonic mean mass. That analysis is by our own code. There is no spin–orbit coupling, dispersion term, vibrational entropy or narrowing of the gap by vibrations.", "lab_check": {"result": "This kind missed most of the marks that were set before it was compared with measurements. Only its levels passed. The figures are HSE06's, mostly for Si, Ge and GaN, and no gate oxide or silicon nitride was checked.", "levels": "Passed in HSE06 and DD-r²SCAN, and missed in the other two. 55 of 57 were found, and missed by 0.13 eV on average (10% of the gap), and by up to 0.67. DD-r²SCAN's missed by 0.13, HISS's by 0.18 and r²SCAN's by 0.28. Differences within a host missed by 0.14 eV, which is 90% of their mean size, though those over 0.2 eV had the right sign in 93% of pairs. The only three in oxides (Ga₂O₃ and ZnO) were all about 0.4 eV too shallow (34 to 71% of their depth). HSE06's gaps of GaN and AlN are 8% too narrow, and the other hybrids' 5 to 16% too wide. Oxides' gaps may be further off.", "relaxation_energies": "Missed. 20 were too large by 0.17 eV on average (53% of the measured mean), as an offset and not a factor, and the other hybrids' were larger still. In GaN about 0.07 eV of that comes from how the measured ones are defined. Changes within a host were good to 28%, and those over 0.1 eV had the right sign in 96% of pairs. Ten phonon energies were 37% too low, largely as they leave out the ions beyond the cell.", "light": "Missed. All 16 energies were too low, by 0.45 eV on average (17%; DD-r²SCAN's missed by 12% and HISS's by 11%) and by up to 1.3 in ZnO, though changes over 0.2 eV within a host all had the right sign. Ten widths in GaN were within 11% on average, but their order was unreliable.", "cross_sections": "Missed badly. 30 of 44 got a value. The 16 that release under three times their relaxation energy were off by a median factor of 10, and by up to 10⁵. The other 14 were off by a median factor of about 6,000, and by up to 10¹⁰ or more, nearly all too low, as were all 7 at attractive centres.", "barriers": "Missed. The cross-sections' own had a value for only 11, which missed by 0.02 eV on average, or as much as their size. Of the 16 classical barriers on the curves, 8 were under 0.1 eV, and the rest were 0.12 to 2.3 eV. So a high barrier or a small cross-section here doesn't show that the real capture is slow."}, "known_error": "A random sample, of 69 levels of 25 defects, was repeated in HSE06 in a cell about twice as large, at one k-point. In gaps over 2 eV the levels moved by 0.3% of the gap on average, the relaxation energies by 1.5% of their mean and the barriers by 5% of theirs. In narrower gaps those were 1.3%, 7% and 27%, the last mostly in a few cases. Cross-sections typically moved under twofold, but at worst by over 10⁵ (in Ge). By the later, fuller set of those repeats, about one in nine distances between the minima, and one in seven Huang–Rhys factors, moved by 10% or more. Searching 26 crossings in all coordinates changed their barriers by about 20% of their mean, and lowered 5 by over 0.1 eV. In a small cell, VASP's HSE06 repeated 172 sums of the two relaxation energies to 0.3% of their mean in the wider gaps, and to 0.5% in the narrower. In one more it ended in another electronic state, and was 55% higher. A barrier that rests on an extended curve is rough. Searching 61 defects again, with three times the random moves, found a lower state at 7 of their 183 stable charges (4%).", "definitions": "Q is the mass-weighted distance along the straight line from the higher charge's minimum (x = 0) to the lower's (x = 1). A charge's relaxation energy is its energy at the other's structure above its own minimum. Its phonon energy is from the cell's curvature along Q about that minimum, and its Huang–Rhys factor counts the phonons in its relaxation. A barrier on the curves is the least classical energy at which the two states meet, with the carrier at its band's edge. Tunnelling or a crossing off the line can make a real activation energy far lower, and a repulsive centre's field adds to it. Marcus's is (released − λ)²/4λ, for the mean relaxation energy λ, where the two are within twofold. A capture is inverted if it releases more than the final charge's relaxation energy. Light's energies are vertical ones, between the level and that band's edge. They're given where they lie in the gap and both charges keep the carrier on the defect, and don't show that it glows. A width is at half height, for a Gaussian. It takes one vibration along the line for all those in the cell, and so is narrower than they would give wherever soft and stiff ones both take part. A cross-section is for direct capture by many phonons alone, into one final structure, and is the coefficient over √(3kT/m), with the density-of-states mass. It leaves out capture through excited or hydrogen-like states, other vibrations, Auger capture and light, so a real one can be far larger. The carrier is taken to be in its band, though many oxides trap holes by themselves. A host's atom between the sites, with an empty site beside it, has sometimes just swung aside by about 1 Å, with its bonds whole. A small v is a vacancy.", "notes_with_values_in_HSE06_unless_they_name_another_method": ["Some of these results are doubtful; see the notes after them."], "band_gap_eV": {"HSE06": 5.59, "DD-r²SCAN": 6.65, "HISS": 6.62, "r²SCAN": 4.91}, "level_above_valence_band_eV": {"HSE06": 0.84, "DD-r²SCAN": 1.42, "HISS": 1.36, "r²SCAN": 0.38}, "distance_between_the_minima_u½Å": {"HSE06": 2.06, "DD-r²SCAN": 2.17, "HISS": 2.22, "r²SCAN": 1.83}, "longest_move_of_an_atom_Å": {"HSE06": 0.45, "DD-r²SCAN": 0.48, "HISS": 0.49, "r²SCAN": 0.4}, "part_of_each_relaxation_energy_from_ions_beyond_the_cell_eV": 0.2, "states": [{"charge": 0, "net_spin_μB": 0, "structure_in_HSE06": "One Be lies 0.43 Å from a 4-fold site of Al, with 3 N at 1.70 to 1.75 Å. One Zn lies on a 4-fold site of Al, with 4 N at 1.96 to 2.29 Å. Those two atoms are 2.91 Å apart.", "relaxation_is_a_rough_one_from_an_extended_curve_in": "r²SCAN", "relaxation_energy_eV": {"HSE06": 0.77, "DD-r²SCAN": 1.02, "HISS": 1.28, "r²SCAN": 0.53}, "phonon_energy_meV": {"HSE06": 41, "DD-r²SCAN": 44, "HISS": 45, "r²SCAN": 37}, "Huang_Rhys_factor": {"HSE06": 16.0, "DD-r²SCAN": 20.0, "HISS": 26.0, "r²SCAN": 11.0}}, {"charge": -1, "net_spin_μB": 1, "structure_in_HSE06": "One Be lies on a 4-fold site of Al, with 4 N at 1.80 to 1.84 Å. One Zn lies on a 4-fold site of Al, with 4 N at 1.96 to 2.24 Å. Those two atoms are 3.19 Å apart.", "relaxation_is_a_rough_one_from_an_extended_curve_in": "HSE06, DD-r²SCAN and HISS", "relaxation_energy_eV": {"HISS": 1.25, "r²SCAN": 0.62}, "phonon_energy_meV": {"HSE06": 57, "DD-r²SCAN": 60, "HISS": 61, "r²SCAN": 52}, "Huang_Rhys_factor": {"HSE06": 15.0, "DD-r²SCAN": 18.0, "HISS": 19.0, "r²SCAN": 9.8}}], "electron_capture": {"reaction": "Be_Al–Zn_Al(0) + e⁻ → Be_Al–Zn_Al(-1)", "centre": "neutral", "energy_released_eV": {"HSE06": 4.75, "DD-r²SCAN": 5.23, "HISS": 5.25, "r²SCAN": 4.53}, "barrier_rests_on_an_extended_curve_in": "HSE06, DD-r²SCAN and HISS", "barrier_on_the_curves_eV": {"HSE06": "over 2.5", "DD-r²SCAN": "over 2.5", "HISS": "over 2.5", "r²SCAN": "over 2.5"}, "Marcus's_barrier_eV": {"HSE06": "over 2.5", "DD-r²SCAN": "over 2.5", "HISS": "over 2.5", "r²SCAN": "over 2.5"}, "emitted_light_eV": {"r²SCAN": 3.91}, "its_width_at_0_K_eV": {"r²SCAN": 0.4}, "absorbed_light_that_frees_the_carrier_eV": {"HSE06": 5.52, "DD-r²SCAN": 6.25, "HISS": 6.53}, "no_cross_section": "No usable electron–phonon coupling was obtained."}, "hole_capture": {"reaction": "Be_Al–Zn_Al(-1) + h⁺ → Be_Al–Zn_Al(0)", "centre": "attractive", "energy_released_eV": {"HSE06": 0.84, "DD-r²SCAN": 1.42, "HISS": 1.36, "r²SCAN": 0.38}, "barrier_rests_on_an_extended_curve_in": "HSE06, DD-r²SCAN, HISS and r²SCAN", "barrier_on_the_curves_eV": {"HSE06": 0.0, "DD-r²SCAN": 0.02, "HISS": 0.0, "r²SCAN": 0.02}, "Marcus's_barrier_eV": {"HSE06": 0.0, "DD-r²SCAN": 0.02, "HISS": 0.0, "r²SCAN": 0.02}, "emitted_light_eV": {"HSE06": 0.07, "DD-r²SCAN": 0.4, "HISS": 0.08}, "absorbed_light_that_frees_the_carrier_eV": {"r²SCAN": 1.0}, "no_cross_section": "No usable electron–phonon coupling was obtained."}, "agreement_between_methods": {"the_level_lies": {"in the gap's lower half": "HSE06, DD-r²SCAN, HISS and r²SCAN"}, "the_lower_barrier_on_the_curves_is": {"the hole's": "HSE06, DD-r²SCAN, HISS and r²SCAN"}, "the_electron's_capture_is": {"inverted": "HSE06, DD-r²SCAN, HISS and r²SCAN"}, "the_hole's_capture_is": {"inverted": "HSE06, DD-r²SCAN and HISS", "not inverted": "r²SCAN"}, "range_of_λ_among_the_hybrids_as_percent_of_its_mean": 38}, "atoms_in_HSE06": {"orbital_that_takes_the_carrier": "By Löwdin's projections at x = 0.5 and one k-point, which can make like atoms differ, it has 62% on N7 (mostly p), and 3% on the half of the atoms that is furthest from the defect.", "bonds_and_near_distances_that_change_most_Å_from_0_to_-1": ["N7–Be1 2.559 → 1.839", "N2–Be1 1.697 → 1.805", "N1–Be1 1.697 → 1.805", "N3–Be1 1.748 → 1.808", "N3–Zn1 2.286 → 2.241", "Al1–N9 1.893 → 1.919"], "columns": "atom | place at x = 0, in Å from the defect's middle | move to x = 1, in Å | moments at x = 0 and 1, in μB | Bader charges likewise", "nearest_atoms": ["Be1 | 0.81 0.47 1.12 | 0.00 0.00 0.45 | 0.00 0.01 | 1.72 1.72", "Zn1 | -0.81 -0.47 -1.12 | 0.03 0.01 0.06 | 0.06 0.07 | 1.10 1.11", "N1 | 2.24 -0.42 0.96 | 0.02 -0.01 0.02 | -0.02 0.00 | -2.48 -2.47", "N2 | 0.75 2.15 0.96 | 0.00 0.02 0.02 | -0.02 0.00 | -2.48 -2.47", "N4 | -2.46 0.49 -1.55 | 0.01 -0.01 0.01 | 0.04 0.04 | -2.27 -2.29", "N5 | 0.84 0.49 -1.56 | 0.00 0.00 -0.02 | 0.04 0.03 | -2.27 -2.28", "N6 | -0.81 -2.38 -1.56 | 0.00 0.01 0.00 | 0.04 0.03 | -2.27 -2.29", "N7 | 0.74 0.43 3.67 | 0.00 0.00 -0.27 | -0.64 0.08 | -1.80 -2.41", "Al1 | -0.86 -0.50 4.05 | 0.07 0.04 -0.05 | -0.01 0.01 | 2.48 2.48", "N8 | 3.87 0.43 -1.54 | -0.01 0.00 0.01 | 0.00 0.00 | -2.48 -2.48", "N9 | -0.82 -0.47 5.94 | 0.01 0.00 -0.02 | -0.04 0.00 | -2.46 -2.48"]}, "curves_in_HSE06": {"columns": "x | Q in u½Å | the cell's energy in eV above its own minimum, of Be_Al–Zn_Al(0) | of Be_Al–Zn_Al(-1). Brackets mark a point that the curve leaves out, as one charge's electrons are changing their state there or before it, and a dash one that wasn't obtained.", "points": ["-1.68 | -3.47 | 2.619 | (4.285)", "-1.24 | -2.56 | 1.402 | (2.785)", "-0.82 | -1.68 | 0.603 | (1.721)", "-0.42 | -0.86 | 0.154 | (1.026)", "0.00 | 0.00 | 0.000 | (0.586)", "0.25 | 0.52 | 0.052 | (0.403)", "0.50 | 1.03 | 0.196 | 0.231", "0.75 | 1.55 | 0.401 | 0.076", "1.00 | 2.06 | (0.572) | 0.000", "1.37 | 2.82 | (0.917) | 0.340", "1.46 | 3.02 | (1.197) | 0.628", "1.63 | 3.37 | – | 1.472", "1.77 | 3.65 | – | 2.695"]}, "host_crystal": {"primitive_cell_Å": ["3.1071 0.0000 0.0000", "-1.5536 2.6908 0.0000", "0.0000 0.0000 4.9789"], "supercell_matrix": [[-4, 0, 0], [1, -2, 2], [2, 5, 0]], "nearest_image_Å": 12.4, "means_over_directions_in_r²SCAN": {"optical_permittivity": 4.24, "static_permittivity": 8.23, "mean_longitudinal_optical_phonon_meV": 113}, "masses_of_one_band_and_valley_in_HSE06": {"electron": {"density_of_states": 0.3, "harmonic_mean": 0.3}, "hole": {"density_of_states": 1.6, "harmonic_mean": 0.64}}}, "notes_on_the_results": {"notes_with_values_in_HSE06_unless_they_name_another_method": ["In the search for starts Be_Al–Zn_Al(0) had another spin within 0.1 eV, so its spin is undecided.", "Be_Al–Zn_Al(0) has opposed moments, and may be a broken-symmetry stand-in for its true spin state.", "At the other charge's structure Be_Al–Zn_Al(0) has a lower electronic state than the one whose values are given: by 0.08 eV in HISS (net spin 0 μB).", "In HSE06, DD-r²SCAN and HISS Be_Al–Zn_Al(-1) changes its electronic state on the way to the conduction band, probably as its remaining hole hops to the carrier's atom. Its curve is extended from before that change.", "In HSE06, DD-r²SCAN, HISS and r²SCAN the carrier changes its orbital on the defect between the minima. The curves keep to one orbital, so barriers beyond that change are less sure."]}, "run_times": ["HSE06 relaxation and search for lower electronic states in our DFT code, 3 runs (160 atoms): 23 to 26 s each on one H100.", "HSE06 in our DFT code: both charges' relaxations, the points of both curves, and the searches for lower electronic states (160 atoms): 182 s on one H100.", "HSE06 relaxation of the perfect supercell, and band edges in the primitive cell, in our DFT code (160 atoms): 16 s on one H200.", "HSE06 electron–phonon couplings with the band edges in our DFT code (160 atoms): 95 s on one H100.", "DD-r²SCAN in our DFT code: both charges' relaxations, the points of both curves, and the searches for lower electronic states (160 atoms): 255 s on one H100.", "DD-r²SCAN relaxation of the perfect supercell, and band edges in the primitive cell, in our DFT code (160 atoms): 17 s on one H200.", "HISS in our DFT code: both charges' relaxations, the points of both curves, and the searches for lower electronic states (160 atoms): 227 s on one H100.", "HISS relaxation of the perfect supercell, and band edges in the primitive cell, in our DFT code (160 atoms): 34 s on one H200.", "r²SCAN in our DFT code: both charges' relaxations, the points of both curves, and the searches for lower electronic states (160 atoms): 607 s on 32 vCPUs (Intel Xeon 6975P-C).", "r²SCAN relaxation of the perfect supercell, and band edges in the primitive cell, in our DFT code (160 atoms): 12 s on one H200."]}